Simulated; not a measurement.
{"formula": "Sc2O3", "space_group": "Ia-3", "property": "a dopant's or impurity's charge states, levels and formation energy", "of": {"defect": "interstitial Mg"}, "series": ["Guests between the atoms in Sc2O3 (Ia-3)", "Mg between the atoms in different crystals"], "results": {"r²SCAN": {"method": {"name": "r²SCAN supercell at one k-point, searched from several starting structures in PBEsol, corrected for its size, and set against HSE06's band edges, with the energies of the states that are stable or nearly so from a larger supercell of 160 atoms", "program": "VASP 6.6.1 for the supercells and the alignment of the band edges, and our DFT code for the host's permittivities, gap in HSE06 and competing phases, with our own scripts for the search, the relaxations and the size correction", "known_error": "As it's run here, against 10 measured levels of interstitials (all in Si or Ge), this method was 0.08 eV off on average, or 7% of the gap (18% at worst), where guessing mid-gap is 27% off. Any that it didn't find in the gap (2) count as at its edge. That passed our mark. The tests of the method as it's run here weren't blind: the calculation, and our rules for which values count, were refined after results on those cases had been seen, though nothing was fitted to them. Formation energies were checked only for 8 interstitial 3d metals in Si, and were 0.43 eV (16%) from measured ones on average, and mostly too low.", "formation_energies": "They are VASP's, all shifted by under 0.01 eV, which is our DFT code's difference from it on single points at a charge of +2, each with its own elements. That is because VASP's PAW files here are lighter."}, "values": {"host_band_gap_in_HSE06_eV": 5.69, "stable_charges": [2, 1, 0], "further_charges_may_be_stable": true, "transition_levels": [{"charges": "+2/+1", "above_valence_band_eV": 4.64, "below_conduction_band_eV": 1.06}, {"charges": "+1/0", "above_valence_band_eV": 4.96, "below_conduction_band_eV": 0.73}], "formation_energy_with_fermi_level_at_valence_band_top_eV": {"+2": -5.76, "+1": -1.13, "0": 3.84}, "formation_energy_with_fermi_level_in_mid_gap_eV": -0.07, "growth_for_these_energies": {"favours_the_defect": "most", "chemical_potentials_from_elements_at_0_K_eV": {"Mg": 0.0}, "in_equilibrium_with": ["elemental Mg"]}, "unpaired_electrons": {"+2": 0, "+1": 1, "0": 0}}, "bader_charges": {"method": "Bader's partition of r²SCAN's density in our DFT code, on VASP's structures and spins, in units of e. They are usually much smaller than formal charges.", "by_the_cell's_charge": {"+2": {"guest": 1.72, "nearest_neighbours": [{"element": "O", "count": 6, "mean_charge": -1.46, "in_the_perfect_crystal": -1.4}]}, "+1": {"guest": 1.72, "nearest_neighbours": [{"element": "O", "count": 6, "mean_charge": -1.47, "in_the_perfect_crystal": -1.4}]}, "0": {"guest": 1.72, "nearest_neighbours": [{"element": "O", "count": 6, "mean_charge": -1.47, "in_the_perfect_crystal": -1.4}]}, "−2": {"guest": 1.72, "nearest_neighbours": [{"element": "O", "count": 6, "mean_charge": -1.49, "in_the_perfect_crystal": -1.4}]}, "−3": {"guest": 1.72, "nearest_neighbours": [{"element": "O", "count": 6, "mean_charge": -1.49, "in_the_perfect_crystal": -1.4}]}, "−4": {"guest": 1.72, "nearest_neighbours": [{"element": "O", "count": 6, "mean_charge": -1.49, "in_the_perfect_crystal": -1.4}]}}}, "second_code": {"method": "Our DFT code repeated the stable states in r²SCAN as single points on VASP's structures and spins, with its own PAW files and its own energies of the elements. It then searched each for a lower electronic state, with the spin free and the atoms held. The structures, the band edges, any change in a larger supercell and any hydrogen-like estimate are taken from the first calculation, so those aren't checked.", "levels_above_valence_band": {"(+2/+1)": {"VASP_eV": 4.64, "dft_eV": 4.65, "difference_as_percent_of_the_gap": 0.2}, "(+1/0)": {"VASP_eV": 4.96, "dft_eV": 4.96, "difference_as_percent_of_the_gap": -0.1}}, "formation_energy_from_the_elements_in_mid_gap": {"VASP_eV": -0.07, "dft_eV": -0.07}, "search_by_charge": {"+2": "It found no state more than 0.05 eV lower.", "+1": "It found no state more than 0.05 eV lower.", "0": "It found no state more than 0.05 eV lower.", "−2": "It found no state more than 0.05 eV lower.", "−3": "It found no state more than 0.05 eV lower.", "−4": "It found no state more than 0.05 eV lower."}}, "g0w0": {"method": "Our DFT code ran G₀W₀ from r²SCAN, without spin–orbit coupling, on the host's own cell, with a k-mesh of 2×2×2, and on the defect's closed shells, with the supercell's 80 sites and one k-point. A closed shell's quasiparticle gives the level with the atoms held, and our own code corrects that for the cell's size, taking its charge as a point. VASP's energy of the relaxation that follows is added where an electron leaves, and subtracted where one arrives. A level that takes several electrons at once is the mean of its steps. These levels weren't converged in the cell's size or checked against measurements, and a d or f level can depend strongly on the functional from which G₀W₀ starts.", "host's_gap_eV": 6.34, "levels": {"(+2/+1)": {"r²SCAN's_level_as_percent_of_HSE06's_gap": 81, "G₀W₀'s_level_above_its_valence_band_eV": 5.33, "as_percent_of_its_gap": 84, "steps": [{"from_charge": 2, "to_charge": 1, "G₀W₀'s_level_with_the_atoms_held_eV": 5.83, "r²SCAN's_relaxation_energy_eV": 0.59, "change_in_a_larger_supercell_eV": 0.09}]}}}}, "HSE06": {"method": {"name": "HSE06 supercell at one k-point, with the atoms relaxed from where r²SCAN left them after a search in PBEsol, and also from where the other hybrid did, and corrected for its size, with r²SCAN's changes of energy in a larger supercell of 160 atoms", "program": "Our DFT code, after the semilocal runs in VASP 6.6.1, with our own scripts for the search, the relaxations and the size correction", "known_error": "As it's run here, against 9 measured levels of interstitials (all in Si or Ge), this method was 0.13 eV off on average, or 12% of the gap (28% at worst), where guessing mid-gap is 26% off. Any that it didn't find in the gap (2) count as at its edge. That missed our pass mark, since it lacked over a fifth of the levels. It gave no value for 1 more. The tests of the method as it's run here weren't blind: the calculation, and our rules for which values count, were refined after results on those cases had been seen, though nothing was fitted to them."}, "values": {"host_band_gap_eV": 5.71, "stable_charges": [2, 1, 0], "further_charges_may_be_stable": true, "transition_levels": [{"charges": "+2/+1", "above_valence_band_eV": 4.84, "below_conduction_band_eV": 0.87}, {"charges": "+1/0", "above_valence_band_eV": 5.13, "below_conduction_band_eV": 0.58}], "capture_of_a_carrier": {"charge_before": 1, "captures": "hole", "zero_phonon_line_eV": 4.84, "relaxation_energy_eV": 1.04, "mean_phonon_energy_meV": 63, "huang_rhys_factor": 16.5, "classical_barrier_to_nonradiative_capture_eV": 3.45, "emission_peak_if_radiative_eV": 3.8, "emission_width_at_300_K_eV": 0.66}}}, "DD-RSH-CAM": {"method": {"name": "DD-RSH-CAM supercell at one k-point, with the atoms relaxed from where r²SCAN left them after a search in PBEsol, and corrected for its size, with r²SCAN's changes of energy in a larger supercell of 160 atoms", "program": "Our DFT code, after the semilocal runs in VASP 6.6.1, with our own scripts for the search, the relaxations and the size correction", "known_error": "As it's run here, against 9 measured levels of interstitials (all in Si or Ge), this method was 0.23 eV off on average, or 20% of the gap (54% at worst), and mostly too high, where guessing mid-gap is 26% off. Any that it didn't find in the gap (2) count as at its edge. That missed our pass mark, since it lacked over a fifth of the levels. It gave no value for 1 more. The tests of the method as it's run here weren't blind: the calculation, and our rules for which values count, were refined after results on those cases had been seen, though nothing was fitted to them."}, "values": {"host_band_gap_eV": 7.28, "stable_charges": [2, 1, 0], "further_charges_may_be_stable": true, "transition_levels": [{"charges": "+2/+1", "above_valence_band_eV": 5.79, "below_conduction_band_eV": 1.48}, {"charges": "+1/0", "above_valence_band_eV": 6.12, "below_conduction_band_eV": 1.16}], "capture_of_a_carrier": {"charge_before": 1, "captures": "hole", "zero_phonon_line_eV": 5.79, "relaxation_energy_eV": 1.14, "mean_phonon_energy_meV": 65, "huang_rhys_factor": 17.6, "classical_barrier_to_nonradiative_capture_eV": 4.75, "emission_peak_if_radiative_eV": 4.65, "emission_width_at_300_K_eV": 0.69}}}}, "formation_energy_from_the_elements_in_mid_gap": {"about": "The guest comes from its element at 0 K, and any atom that it replaces returns to its own, so no compound limits their chemical potentials. The Fermi level is in the middle of HSE06's gap, and each method has its own lowest charge there. The elements have r²SCAN's structures and magnetic orders in each method, but for weak moments and moves worth under 0.05 eV, and any change that r²SCAN found in a larger supercell is added in each. Unless it's noted otherwise, the r²SCAN and rev-vdW-DF2 values are VASP's, shifted by our DFT code's difference from it on single points in r²SCAN. The HSE06 value comes from the same code and supercells as its levels, with no dispersion forces. The rev-vdW-DF2 value comes from single points in VASP on r²SCAN's structures and spins, at each charge within 0.5 eV of the lowest in r²SCAN. HSE06's and rev-vdW-DF2's formation energies haven't been checked against measurements.", "r²SCAN": {"program": "VASP, shifted towards our DFT code", "charge": 2, "energy_eV": -0.07}, "HSE06": {"program": "our DFT code", "charge": 2, "energy_eV": -0.01, "by_charge_with_fermi_level_at_valence_band_top_eV": {"+2": -5.72, "+1": -0.88, "0": 4.25}}, "rev-vdW-DF2": {"program": "VASP, shifted towards our DFT code", "charge": 2, "energy_eV": 0.12}, "agreement": {"on_the_sign": "too near zero to tell", "spread_eV": 0.19}}, "explaining_quantities": {"about": "These are for the first supercell, and the charges that came out stable, except those whose energy is only an estimate. Each functional relaxes from the last one's structure, and stops once it's predicted to gain under 8 meV more (16 in r²SCAN, after its first step), so distances may be a few hundredths of an Å off its own minimum, or still the last one's. One k-point can split bonds that should be equal, by as much as 6% for a soft centre in a narrow gap, and so a splitting of that size doesn't show a real distortion. A guest's move off its site may be false too. Orbitals are Kohn–Sham ones at the supercell's one k-point, which misses the band edges, and count from that functional's own valence-band top with no correction for the cell's charge, so they aren't transition levels. The nearest atoms needn't all be bonded.", "host_band_edges_on_r²SCAN's_structure_with_the_mean_potentials_aligned": {"r²SCAN": {"valence_band_top_eV": 0.0, "conduction_band_bottom_eV": 4.45}, "HSE06": {"valence_band_top_eV": -0.68, "conduction_band_bottom_eV": 5.02}}, "host_static_permittivity_in_r²SCAN_principal_values": [15.6, 15.6, 15.6], "r²SCAN": {"moments_and_shares": "within VASP's atomic spheres", "by_charge": {"+2": {"no_atom_moved_in_this_functional": true, "nearest_atoms_Å": {"O": [2.06, 2.06, 2.06, 2.14, 2.14, 2.15], "Sc": [2.55]}, "largest_move_of_a_host_atom_Å": 0.43, "the_cell's_moment_μB": 0, "highest_filled_orbital": {"eV": -0.13, "percent_on_the_guest": 0}, "lowest_empty_orbital": {"eV": 4.44, "percent_on_the_guest": 0}}, "+1": {"nearest_atoms_Å": {"O": [2.04, 2.04, 2.04, 2.18, 2.17, 2.18]}, "largest_move_of_a_host_atom_Å": 0.57, "the_cell's_moment_μB": 1, "moment_on_the_guest_μB": 0.0, "highest_filled_orbital": {"eV": 3.5, "percent_on_the_guest": 0}, "lowest_empty_orbital": {"eV": 4.51, "percent_on_the_guest": 0}}, "0": {"nearest_atoms_Å": {"O": [2.04, 2.04, 2.04, 2.19, 2.19, 2.19]}, "largest_move_of_a_host_atom_Å": 0.63, "the_cell's_moment_μB": 0, "highest_filled_orbital": {"eV": 3.74, "percent_on_the_guest": 0}, "lowest_empty_orbital": {"eV": 4.57, "percent_on_the_guest": 0}}, "-2": {"is_settled": false, "nearest_atoms_Å": {"O": [2.01, 2.03, 2.08, 2.11, 2.14, 2.16]}, "largest_move_of_a_host_atom_Å": 0.57, "the_cell's_moment_μB": 2, "moment_on_the_guest_μB": 0.0, "highest_filled_orbital": {"eV": 3.79, "percent_on_the_guest": 0}, "lowest_empty_orbital": {"eV": 4.55, "percent_on_the_guest": 0}}, "-3": {"is_settled": false, "nearest_atoms_Å": {"O": [2.0, 2.02, 2.1, 2.1, 2.13, 2.14]}, "largest_move_of_a_host_atom_Å": 0.56, "the_cell's_moment_μB": 1, "moment_on_the_guest_μB": 0.0, "highest_filled_orbital": {"eV": 3.82, "percent_on_the_guest": 0}, "lowest_empty_orbital": {"eV": 4.55, "percent_on_the_guest": 0}}, "-4": {"is_settled": false, "nearest_atoms_Å": {"O": [2.0, 2.02, 2.08, 2.1, 2.12, 2.13]}, "largest_move_of_a_host_atom_Å": 0.54, "the_cell's_moment_μB": 0, "highest_filled_orbital": {"eV": 3.82, "percent_on_the_guest": 0}, "lowest_empty_orbital": {"eV": 4.63, "percent_on_the_guest": 0}}}}, "HSE06": {"moments_and_shares": "Hirshfeld's and Voronoi's, in our DFT code", "by_charge": {"+2": {"nearest_atoms_Å": {"O": [2.06, 2.06, 2.06, 2.15, 2.15, 2.15], "Sc": [2.54, 2.58, 2.58, 2.58]}, "largest_move_of_a_host_atom_Å": 0.42, "the_cell's_moment_μB": 0, "highest_filled_orbital": {"eV": -0.14, "percent_on_the_guest": 0}, "lowest_empty_orbital": {"eV": 5.75, "percent_on_the_guest": 1}}, "+1": {"nearest_atoms_Å": {"O": [2.05, 2.05, 2.05, 2.2, 2.2, 2.2]}, "largest_move_of_a_host_atom_Å": 0.57, "the_cell's_moment_μB": 1, "moment_on_the_guest_μB": 0.01, "highest_filled_orbital": {"eV": 4.11, "percent_on_the_guest": 1}, "lowest_empty_orbital": {"eV": 5.79, "percent_on_the_guest": 1}}, "0": {"nearest_atoms_Å": {"O": [2.04, 2.04, 2.04, 2.21, 2.21, 2.21]}, "largest_move_of_a_host_atom_Å": 0.63, "the_cell's_moment_μB": 0, "highest_filled_orbital": {"eV": 4.27, "percent_on_the_guest": 1}, "lowest_empty_orbital": {"eV": 5.83, "percent_on_the_guest": 0}}, "-1": {"is_settled": false, "nearest_atoms_Å": {"O": [2.0, 2.05, 2.07, 2.16, 2.18, 2.2]}, "largest_move_of_a_host_atom_Å": 0.6, "the_cell's_moment_μB": 1, "moment_on_the_guest_μB": 0.01, "highest_filled_orbital": {"eV": 4.32, "percent_on_the_guest": 0}, "lowest_empty_orbital": {"eV": 5.81, "percent_on_the_guest": 0}}, "-2": {"is_settled": false, "nearest_atoms_Å": {"O": [2.02, 2.03, 2.09, 2.13, 2.15, 2.18]}, "largest_move_of_a_host_atom_Å": 0.57, "the_cell's_moment_μB": 2, "moment_on_the_guest_μB": 0.01, "highest_filled_orbital": {"eV": 4.29, "percent_on_the_guest": 0}, "lowest_empty_orbital": {"eV": 5.76, "percent_on_the_guest": 0}}, "-3": {"is_settled": false, "nearest_atoms_Å": {"O": [2.01, 2.02, 2.11, 2.12, 2.14, 2.15]}, "largest_move_of_a_host_atom_Å": 0.56, "the_cell's_moment_μB": 1, "moment_on_the_guest_μB": 0.01, "highest_filled_orbital": {"eV": 4.3, "percent_on_the_guest": 0}, "lowest_empty_orbital": {"eV": 5.76, "percent_on_the_guest": 0}}, "-4": {"is_settled": false, "nearest_atoms_Å": {"O": [2.0, 2.03, 2.09, 2.11, 2.14, 2.15]}, "largest_move_of_a_host_atom_Å": 0.54, "the_cell's_moment_μB": 0, "highest_filled_orbital": {"eV": 4.3, "percent_on_the_guest": 0}, "lowest_empty_orbital": {"eV": 5.88, "percent_on_the_guest": 0}}}}, "DD-RSH-CAM": {"moments_and_shares": "Hirshfeld's and Voronoi's, in our DFT code", "by_charge": {"+2": {"nearest_atoms_Å": {"O": [2.05, 2.05, 2.05, 2.15, 2.15, 2.15], "Sc": [2.54]}, "largest_move_of_a_host_atom_Å": 0.41, "the_cell's_moment_μB": 0, "highest_filled_orbital": {"eV": -0.16, "percent_on_the_guest": 0}, "lowest_empty_orbital": {"eV": 7.18, "percent_on_the_guest": 1}}, "+1": {"nearest_atoms_Å": {"O": [2.04, 2.04, 2.04, 2.2, 2.2, 2.2]}, "largest_move_of_a_host_atom_Å": 0.58, "the_cell's_moment_μB": 1, "moment_on_the_guest_μB": 0.01, "highest_filled_orbital": {"eV": 4.62, "percent_on_the_guest": 1}, "lowest_empty_orbital": {"eV": 7.25, "percent_on_the_guest": 1}}, "0": {"nearest_atoms_Å": {"O": [2.03, 2.03, 2.03, 2.21, 2.21, 2.21]}, "largest_move_of_a_host_atom_Å": 0.63, "the_cell's_moment_μB": 0, "highest_filled_orbital": {"eV": 4.84, "percent_on_the_guest": 1}, "lowest_empty_orbital": {"eV": 7.35, "percent_on_the_guest": 0}}, "-1": {"is_settled": false, "nearest_atoms_Å": {"O": [1.99, 2.04, 2.07, 2.16, 2.19, 2.2]}, "largest_move_of_a_host_atom_Å": 0.6, "the_cell's_moment_μB": 1, "moment_on_the_guest_μB": 0.01, "highest_filled_orbital": {"eV": 4.84, "percent_on_the_guest": 0}, "lowest_empty_orbital": {"eV": 7.21, "percent_on_the_guest": 0}}, "-2": {"is_settled": false, "nearest_atoms_Å": {"O": [2.0, 2.02, 2.08, 2.13, 2.15, 2.18]}, "largest_move_of_a_host_atom_Å": 0.58, "the_cell's_moment_μB": 2, "moment_on_the_guest_μB": 0.01, "highest_filled_orbital": {"eV": 4.83, "percent_on_the_guest": 0}, "lowest_empty_orbital": {"eV": 7.14, "percent_on_the_guest": 0}}, "-3": {"is_settled": false, "nearest_atoms_Å": {"O": [2.0, 2.01, 2.11, 2.11, 2.14, 2.15]}, "largest_move_of_a_host_atom_Å": 0.56, "the_cell's_moment_μB": 1, "moment_on_the_guest_μB": 0.01, "highest_filled_orbital": {"eV": 4.86, "percent_on_the_guest": 0}, "lowest_empty_orbital": {"eV": 7.15, "percent_on_the_guest": 0}}, "-4": {"is_settled": false, "nearest_atoms_Å": {"O": [1.99, 2.02, 2.09, 2.11, 2.14, 2.15]}, "largest_move_of_a_host_atom_Å": 0.54, "the_cell's_moment_μB": 0, "highest_filled_orbital": {"eV": 4.85, "percent_on_the_guest": 0}, "lowest_empty_orbital": {"eV": 7.36, "percent_on_the_guest": 0}}}}}, "structure": {"host": {"relaxed_in": "r²SCAN", "relaxed_by": "our DFT code", "cell": {"a": 9.834}, "sites": [["Sc", "8a", 0, 0, 0], ["Sc", "24d", 0.2859, 0, 0.25], ["O", "48e", 0.0955, 0.1415, 0.6312]], "starting_structure": "a measured one from the Crystallography Open Database"}, "defect_in_r²SCAN": {"supercell_vectors_Å": [[0.0, 0.0, -9.834], [0.0, 9.834, 0.0], [9.834, 0.0, 0.0]], "the_16_nearest_atoms_from_the_guest_by_charge_Å": {"+2": [["O", 0.09, 0.04, -2.06], ["O", -2.06, 0.09, 0.04], ["O", 0.04, -2.06, 0.09], ["O", 0.07, -0.24, 2.13], ["O", 2.13, 0.07, -0.24], ["O", -0.24, 2.13, 0.07], ["Sc", -1.47, -1.47, -1.48], ["Sc", 1.36, 1.71, -1.36], ["Sc", -1.36, 1.36, 1.71], ["Sc", 1.71, -1.36, 1.36], ["O", 2.78, 0.12, 2.41], ["O", 2.41, 2.78, 0.12], ["O", 0.12, 2.42, 2.77], ["O", -0.28, -2.67, -2.57], ["O", -2.57, -0.28, -2.67], ["O", -2.67, -2.57, -0.28]], "+1": [["O", -2.03, 0.17, 0.1], ["O", 0.16, 0.1, -2.03], ["O", 0.1, -2.04, 0.17], ["O", -0.17, 2.17, 0.12], ["O", 0.12, -0.16, 2.17], ["O", 2.17, 0.13, -0.16], ["Sc", -1.49, -1.49, -1.49], ["Sc", 1.75, -1.3, 1.42], ["Sc", 1.42, 1.75, -1.3], ["Sc", -1.3, 1.42, 1.75], ["O", -2.64, -2.52, -0.15], ["O", -0.15, -2.64, -2.52], ["O", -2.52, -0.15, -2.64], ["Sc", -3.28, -1.16, 1.3], ["Sc", 1.3, -3.28, -1.16], ["Sc", -1.16, 1.3, -3.28]], "0": [["O", -2.02, 0.21, 0.13], ["O", 0.2, 0.13, -2.02], ["O", 0.13, -2.02, 0.21], ["O", 0.15, -0.13, 2.18], ["O", 2.18, 0.15, -0.13], ["O", -0.14, 2.18, 0.15], ["Sc", -1.5, -1.5, -1.5], ["Sc", 1.45, 1.78, -1.27], ["Sc", 1.78, -1.27, 1.45], ["Sc", -1.27, 1.45, 1.78], ["O", -2.48, -0.11, -2.62], ["O", -2.62, -2.48, -0.11], ["O", -0.11, -2.62, -2.49], ["Sc", 1.32, -3.25, -1.14], ["Sc", -3.25, -1.14, 1.32], ["Sc", -1.14, 1.32, -3.25]], "-2, not settled": [["O", -2.01, 0.06, 0.05], ["O", 0.09, 0.05, -2.03], ["O", 0.11, -2.07, 0.15], ["O", -0.12, 2.11, 0.07], ["O", 0.13, -0.19, 2.13], ["O", 2.15, 0.08, -0.16], ["Sc", 1.76, -1.34, 1.39], ["Sc", -1.5, -1.51, -1.53], ["Sc", -1.42, 1.49, 1.64], ["Sc", 1.49, 1.65, -1.44], ["O", -2.63, -2.54, -0.17], ["O", -0.13, -2.64, -2.54], ["O", -2.51, -0.15, -2.67], ["Sc", -3.28, -1.19, 1.25], ["O", 0.16, 2.47, 2.77], ["Sc", -1.17, 1.27, -3.31]], "-3, not settled": [["O", -2.0, 0.05, 0.03], ["O", 0.05, -2.02, 0.04], ["O", 0.08, -0.14, 2.09], ["O", 0.14, 0.11, -2.09], ["O", 2.11, 0.13, -0.22], ["O", -0.15, 2.13, 0.06], ["Sc", 1.36, 1.77, -1.37], ["Sc", 1.64, -1.43, 1.47], ["Sc", -1.54, -1.49, -1.53], ["Sc", -1.52, 1.52, 1.57], ["O", -2.69, -2.49, -0.18], ["O", -0.18, -2.63, -2.56], ["O", -2.55, -0.12, -2.66], ["O", 2.77, 0.16, 2.44], ["Sc", 1.23, -3.28, -1.21], ["O", 0.1, 2.48, 2.77]], "-4, not settled": [["O", 0.03, -2.0, 0.0], ["O", -2.02, 0.03, 0.04], ["O", 0.05, -0.12, 2.07], ["O", 0.11, 0.1, -2.09], ["O", 2.1, 0.14, -0.25], ["O", -0.17, 2.12, 0.06], ["Sc", 1.34, 1.76, -1.38], ["Sc", 1.55, -1.51, 1.5], ["Sc", -1.56, -1.5, -1.52], ["Sc", -1.54, 1.49, 1.58], ["O", 2.73, 0.13, 2.44], ["O", -0.21, -2.66, -2.54], ["O", -2.7, -2.51, -0.17], ["O", -2.57, -0.14, -2.65], ["O", 2.37, 2.84, 0.13], ["O", 0.08, 2.45, 2.78]]}}}, "notes": {"on all the methods": ["Charges from +2 to −4 were calculated, in a supercell of 80 atoms whose images lie 9.8 Å apart. There, at one mean-value k-point, away from Γ, VASP relaxed 90 defect structures with PBEsol, and then, with r²SCAN, the best at each charge that the defect held. A relaxation stops, often at its first step in the second functional, once it is predicted to gain under 4 meV more in the first or 8 meV in the second (16 after its first step), and that gain is counted. One that runs out of steps may have up to 50 meV left. The size correction (after Kumagai and Oba) uses a static permittivity of 15.6. Of the structures in PBEsol, 72 began from random places, at charges of +2, +1, 0, −2, −3 and −4, and 22 of these came to no usable end. Where PBEsol left other forms near the best there, the lowest few were relaxed in r²SCAN too. That stage found no clearly lower state that is counted.", "Only its likeliest places and some random ones were calculated, so a lower one may have been missed.", "A guest that takes a host atom's site, and leaves that atom between the others, can count as this defect too, but the search often misses such forms. The values aren't compared with those of the two as separate defects, which may cost less.", "Only the nearest neighbours are listed, so longer bonds may be left out.", "Every value leaves out spin–orbit coupling, which in r²SCAN hardly changes the host's gap.", "The host was relaxed with its symmetry kept. On a coarser k-mesh that both codes took, VASP's gap with the supercell's PAW files differs from our DFT code's in HSE06 by −0.010 eV (−0.2%), and in DD-RSH-CAM by +0.015 eV (+0.2%).", "DD-RSH-CAM's share of exact exchange comes from the electronic permittivity in r²SCAN, and wasn't made self-consistent. Fitted to the screening in the random-phase approximation on r²SCAN's bands, its inverse range is 1.45 Å⁻¹.", "The search can still miss a lower structure. In 91 settled defects of a random sample, twelve further random starting structures at each charge that they held lowered the least energy at some Fermi level by over 0.1 eV in 11, in r²SCAN's first supercell. The median of those falls was 0.4 eV (17% of the gap), and the largest 1.9 eV. Counting unstable charges too, 27 of 424 states fell by over 0.1 eV. This record's values include no such further random structures.", "To scale any error here, 0.1 eV is 1.8% of this crystal's gap in HSE06. The tests and other runs of ours that the methods' notes cite mostly used earlier builds of the programs."], "on r²SCAN": ["Aligned by the mean electrostatic potential, HSE06's valence-band top lies 0.68 eV below r²SCAN's, and its conduction-band bottom 0.57 eV above r²SCAN's, whose gap is 4.45 eV with the supercell's settings. Unless it is said below, a deep level stays put while those edges move, so its depth changes by that edge's shift.", "With r²SCAN, VASP also relaxed the states that are stable or nearly so in a larger supercell, of 160 atoms whose images lie 13.9 Å apart, and corrected them likewise. That changed their energies by −0.07 eV at +2, +0.02 eV at +1, +0.01 eV at +1 with the electron trapped, +0.12 eV at 0, +0.12 eV at −1, +0.27 eV at −2, +0.39 eV at −3 and +0.50 eV at −4. The results include those changes, while the structures and the relaxation that follows a capture are the first cell's. Any other charge takes the change of the nearest one that was repeated without a trapped carrier. Counting from the valence-band top, the first cell alone gave (+2/+1) at 4.54 eV; (+1/0) at 4.87 eV; (0/−2) at 5.11 eV; (−2/−3) at 5.32 eV; (−3/−4) at 5.46 eV. Not all of that is settled. A still larger cell might move (−2/−3) and (−3/−4) by up to as much again, either way.", "At a charge of +2, it has 6 O at 2.06 to 2.15 Å. At a charge of +1, with one unpaired electron and 46% of the atoms' spin on one Sc, it has 6 O at 2.04 to 2.18 Å. At a charge of 0, it has 6 O at 2.04 to 2.19 Å. At a charge of −2, with two unpaired electrons and 68% of the atoms' spin on six Sc, it has 6 O at 2.01 to 2.16 Å. At a charge of −3, with one unpaired electron and 55% of the atoms' spin on two Sc, it has 6 O at 2.00 to 2.14 Å.", "Of that relaxation, 0.24 eV is the correction for the cell's size, mostly for the ions' polarisation beyond it. The motion and its forces are only those within the cell. By the forces that set off that motion, the phonons' mean energy is 62 meV, and so the Huang–Rhys factor is 17. That makes the band 0.60 eV wide at half its height in the cold, and 0.65 eV at 300 K. The two states' parabolas cross 3.2 eV up, which is the classical barrier to capture without light. Any error in HSE06's gap passes into these energies. Stiff modes rule the phonons' mean energy, so the Huang–Rhys factor is a lower bound. The hole is taken from its band's edge, though by this method it first traps itself in this crystal, by 0.43 eV, which would lower the zero-phonon line by as much. In our tests of an earlier version of this method in GaN, emission peaks were 0.15 to 0.9 eV too low, or 4 to 26% of its gap.", "At a charge of −2 or −3 or −4 the defect has more electrons than its kind usually holds. The extra electrons may be trapped on the host's atoms beside it, and no run shows whether they would be lower if trapped far away.", "At a charge of −2, but for the move of the conduction-band bottom to HSE06's, electrons are bound hardly more deeply than in the perfect crystal, if at all, and may lie on the host. So that charge isn't counted. Whether a charge more negative than 0 is stable isn't known, since that turns on an energy that this method can't give.", "These numbers aren't settled, and are only for information. With the Fermi level at the valence-band top, the formation energy came out at 9.70 eV at a charge of −1, 14.21 eV at −2, 19.64 eV at −3 and 25.22 eV at −4. Counted from the valence-band top, the runs put the level (0/−2) at 5.18 eV, the level (−2/−3) at 5.44 eV and the level (−3/−4) at 5.57 eV.", "With the Fermi level less than 2.88 eV above the valence-band top its energy is below zero, so it would form until it had pushed the Fermi level back.", "HSE06 often makes so wide a gap too narrow, by a few tenths of an eV or, in the widest, by over 2 eV, so levels may lie further from one edge or both than is given, and one just inside the true gap may be missed. The edges' error also passes into the formation energies of charged states, and of those with a shallow or localised carrier.", "The chemical potentials rest on energies at 0 K in r²SCAN, by our DFT code, of the elements, the host and any competing phases, each relaxed within its symmetry and searched for lower magnetic states in small cells. Those phases were picked from lists of known and predicted crystals by earlier calculations and learned potentials' estimates, so one may have been missed. Unmeasured cells that seem to be only the host with a little of the guest weren't counted.", "Between the charges +2 and +1 this Mg's Bader charge changes by only 0.01 e, so the carriers that make that difference probably lie mostly on the host's atoms.", "Between the charges +1 and 0 this Mg's Bader charge changes by only 0.01 e, so the carriers that make that difference probably lie mostly on the host's atoms.", "Between the charges 0 and −2 this Mg's Bader charge changes by only 0.01 e, so the carriers that make that difference probably lie mostly on the host's atoms.", "Between the charges −2 and −3 this Mg's Bader charge changes by only 0.01 e, so the carriers that make that difference probably lie mostly on the host's atoms.", "Between the charges −3 and −4 this Mg's Bader charge changes by only 0.01 e, so the carriers that make that difference probably lie mostly on the host's atoms."], "on HSE06": ["Our DFT code then relaxed the perfect cell and nine of the defect's structures in HSE06, on the same lattice. The perfect cell's atoms moved by up to 0.01 Å, which gained 0.02 eV, and the defect's structures were given the same moves beforehand. The valence-band top and the gap of 5.71 eV are HSE06's by our DFT code for the crystal's own cell, whose atoms were relaxed likewise, but on a k-mesh and with its symmetry kept. That widened the gap by 0.02 eV.", "The study in r²SCAN has these doubts. At a charge of −2, but for the move of the conduction-band bottom to HSE06's, electrons are bound hardly more deeply than in the perfect crystal, if at all, and may lie on the host. So that charge isn't counted. Whether a charge more negative than 0 is stable isn't known, since that turns on an energy that this method can't give. The hybrid started only from its structures and what those became in the other hybrid, so a level beside a charge of −2 isn't settled here either.", "A charge of −1, −2, −3 or −4 isn't counted, since its last carriers may belong to the host, and stay near the defect only in so small a cell. But it may be a real state of the defect.", "At each structure's end our DFT code searched for a lower electronic state, with the net spin free. The atoms were held in that search, so it can miss a state that is lower only once they have moved. For the states that count it found none more than 0.03 eV lower.", "At a charge of −1 the defect was also relaxed from the structure and spin that it has in DD-RSH-CAM, which gave the state that counts, whose gain on relaxing is from there.", "With r²SCAN, VASP also relaxed the states that are stable or nearly so in a larger supercell, of 160 atoms whose images lie 13.9 Å apart, and corrected them likewise. That changed their energies by −0.07 eV at +2, +0.02 eV at +1, +0.12 eV at 0, +0.12 eV at −1, +0.27 eV at −2, +0.39 eV at −3 and +0.50 eV at −4. HSE06 wasn't run in that cell, and its energies at those charges are given the same changes. A still larger cell might move a level by up to as much again, either way. Any other charge takes the change of the nearest one that was repeated without a trapped carrier. Where its own electron is spread and not trapped, that state takes the change of the one without it.", "As the Fermi level rises through the gap, the defect's charge seems to go from +2 to +1, then 0, then −1, then −2, then −3, then −4. (+2/+1) lies 4.84 eV above the valence-band top and 0.87 eV below the conduction-band bottom. (+1/0) lies 5.13 eV above the valence-band top and 0.58 eV below the conduction-band bottom. (0/−1) isn't settled, and came out 5.25 eV above the valence-band top and 0.47 eV below the conduction-band bottom. (−1/−2) isn't settled, and came out 5.52 eV above the valence-band top and 0.20 eV below the conduction-band bottom. (−2/−3) isn't settled, and came out 5.56 eV above the valence-band top and 0.15 eV below the conduction-band bottom. (−3/−4) isn't settled, and came out 5.70 eV above the valence-band top and 0.02 eV below the conduction-band bottom.", "Not all of that study's levels are settled.", "At a charge of +2, it has 6 O at 2.06 to 2.15 Å. At a charge of +1, with one unpaired electron and 38% of the atoms' spin on one Sc, it has 6 O at 2.05 to 2.20 Å. At a charge of 0, it has 6 O at 2.04 to 2.21 Å. At a charge of −1, with one unpaired electron and 61% of the atoms' spin on three Sc, it has 6 O at 2.00 to 2.20 Å. At a charge of −2, with two unpaired electrons and 62% of the atoms' spin on six Sc, it has 6 O at 2.02 to 2.18 Å.", "The defect's own relaxation in HSE06 gained 0.01 eV at +2, 0.03 eV at +1, 0.03 eV at 0, 0.01 eV at −1, 0.03 eV at −2, 0.04 eV at −3 and 0.05 eV at −4.", "At a charge of +1 the defect can capture a hole from the valence-band top, which frees 4.84 eV. The atoms then move, by 1.9 amu^½ Å in mass-weighted distance, and give 1.04 eV to phonons, so the emission peaks at 3.80 eV. Of that relaxation, 0.24 eV is the correction for the cell's size, mostly for the ions' polarisation beyond it. The motion and its forces are only those within the cell. By the forces that set off that motion, the phonons' mean energy is 63 meV, and so the Huang–Rhys factor is 16. That makes the band 0.61 eV wide at half its height in the cold, and 0.66 eV at 300 K. The two states' parabolas cross 3.5 eV up, which is the classical barrier to capture without light. Any error in HSE06's gap passes into these energies. Stiff modes rule the phonons' mean energy, so the Huang–Rhys factor is a lower bound. This hybrid's light, as it's calculated here, wasn't checked against measurement.", "That near the conduction-band bottom, and at so high a charge, (−1/−2), (−2/−3) and (−3/−4) may not lie in the gap at all, given the error of the correction for the cell's size. At a charge of −1 or −2 or −3 or −4 the defect has more electrons than its kind usually holds. The extra electrons may be trapped on the host's atoms beside it, and no run shows whether they would be lower if trapped far away.", "HSE06 often makes so wide a gap too narrow, by a few tenths of an eV or, in the widest, by over 2 eV, so levels may lie further from one edge or both than is given, and one just inside the true gap may be missed."], "on DD-RSH-CAM": ["Our DFT code then relaxed the perfect cell and eight of the defect's structures in DD-RSH-CAM, on the same lattice. The perfect cell's atoms moved by up to 0.02 Å, which gained 0.06 eV, and the defect's structures were given the same moves beforehand. The valence-band top and the gap of 7.28 eV are DD-RSH-CAM's by our DFT code for the crystal's own cell, whose atoms were relaxed likewise, but on a k-mesh and with its symmetry kept. That widened the gap by 0.05 eV. DD-RSH-CAM's share of exact exchange falls from 100% at short range to 24% at long range, which is the inverse of the crystal's electronic permittivity, and is half way between at 0.3 Å.", "The study in r²SCAN has these doubts. At a charge of −2, but for the move of the conduction-band bottom to HSE06's, electrons are bound hardly more deeply than in the perfect crystal, if at all, and may lie on the host. So that charge isn't counted. Whether a charge more negative than 0 is stable isn't known, since that turns on an energy that this method can't give. The hybrid started only from its structures, so a level beside a charge of −2 isn't settled here either.", "A charge of −1, −2, −3 or −4 isn't counted, since its last carriers may belong to the host, and stay near the defect only in so small a cell. But it may be a real state of the defect.", "At each structure's end our DFT code searched for a lower electronic state, with the net spin free. The atoms were held in that search, so it can miss a state that is lower only once they have moved. For the states that count it found none more than 0.03 eV lower.", "With r²SCAN, VASP also relaxed the states that are stable or nearly so in a larger supercell, of 160 atoms whose images lie 13.9 Å apart, and corrected them likewise. That changed their energies by −0.07 eV at +2, +0.02 eV at +1, +0.12 eV at 0, +0.12 eV at −1, +0.27 eV at −2, +0.39 eV at −3 and +0.50 eV at −4. DD-RSH-CAM wasn't run in that cell, and its energies at those charges are given the same changes. A still larger cell might move a level by up to as much again, either way. Any other charge takes the change of the nearest one that was repeated without a trapped carrier. Where its own electron is spread and not trapped, that state takes the change of the one without it.", "As the Fermi level rises through the gap, the defect's charge seems to go from +2 to +1, then 0, then −1, then −2, then −3, then −4. (+2/+1) lies 5.79 eV above the valence-band top and 1.48 eV below the conduction-band bottom. (+1/0) lies 6.12 eV above the valence-band top and 1.16 eV below the conduction-band bottom. (0/−1) isn't settled, and came out 6.22 eV above the valence-band top and 1.06 eV below the conduction-band bottom. (−1/−2) isn't settled, and came out 6.48 eV above the valence-band top and 0.79 eV below the conduction-band bottom. (−2/−3) isn't settled, and came out 6.54 eV above the valence-band top and 0.73 eV below the conduction-band bottom. (−3/−4) isn't settled, and came out 6.69 eV above the valence-band top and 0.59 eV below the conduction-band bottom.", "That puts (+2/+1) 1.06 eV, (+1/0) 0.73 eV, (0/−2) 0.51 eV, (−2/−3) 0.26 eV and (−3/−4) 0.12 eV below HSE06's conduction-band bottom. Not all of that study's levels are settled.", "At a charge of +2, it has 6 O at 2.05 to 2.15 Å. At a charge of +1, with one unpaired electron and 38% of the atoms' spin on one Sc, it has 6 O at 2.04 to 2.20 Å. At a charge of 0, it has 6 O at 2.03 to 2.21 Å. At a charge of −1, with one unpaired electron and 60% of the atoms' spin on three Sc, it has 6 O at 1.99 to 2.20 Å. At a charge of −2, with two unpaired electrons and 61% of the atoms' spin on six Sc, it has 6 O at 2.00 to 2.18 Å.", "The defect's own relaxation in DD-RSH-CAM gained 0.03 eV at +2, 0.04 eV at +1, 0.05 eV at 0, 0.75 eV at −1, 0.06 eV at −2, 0.08 eV at −3 and 0.09 eV at −4.", "At a charge of +1 the defect can capture a hole from the valence-band top, which frees 5.79 eV. The atoms then move, by 1.9 amu^½ Å in mass-weighted distance, and give 1.14 eV to phonons, so the emission peaks at 4.65 eV. Of that relaxation, 0.22 eV is the correction for the cell's size, mostly for the ions' polarisation beyond it. The motion and its forces are only those within the cell. By the forces that set off that motion, the phonons' mean energy is 65 meV, and so the Huang–Rhys factor is 18. That makes the band 0.64 eV wide at half its height in the cold, and 0.69 eV at 300 K. The two states' parabolas cross 4.7 eV up, which is the classical barrier to capture without light. Any error in DD-RSH-CAM's gap passes into these energies. Stiff modes rule the phonons' mean energy, so the Huang–Rhys factor is a lower bound. This hybrid's light, as it's calculated here, wasn't checked against measurement.", "At a charge of −1 or −2 or −3 or −4 the defect has more electrons than its kind usually holds. The extra electrons may be trapped on the host's atoms beside it, and no run shows whether they would be lower if trapped far away.", "In our tests on oxides of Zn, Cd or main-group metals, DD-RSH-CAM's gap was usually wider than the measured one, in nine of them by 0.7 eV on average. So this gap may be too wide, and levels may lie nearer one edge or both than is given."]}, "run_times": ["HSE06 single point, with a search for lower states, in our DFT code, 2 runs (80 to 81 atoms): 152 to 520 s each on 8 vCPUs (AMD EPYC).", "HSE06 relaxation, with a search for lower states, in our DFT code, 10 runs (80 to 81 atoms): 392 to 4,323 s each on 8 vCPUs (AMD EPYC, Intel Xeon).", "HSE06 band edges of the host in our DFT code (40 atoms): 44 s on 16 vCPUs (AMD EPYC).", "HSE06 relaxation of the host's own cell in our DFT code (40 atoms): 368 s on 8 vCPUs (Intel Xeon).", "HSE06 band edges of the host in our DFT code (40 atoms): 79 s on 8 vCPUs (AMD EPYC).", "DD-RSH-CAM single point, with a search for lower states, in our DFT code, 2 runs (80 to 81 atoms): 666 to 839 s each on 8 vCPUs (AMD EPYC, Intel Xeon).", "DD-RSH-CAM relaxation, with a search for lower states, in our DFT code, 9 runs (80 to 81 atoms): 539 to 14,943 s each on 8 vCPUs (AMD EPYC, Intel Xeon).", "DD-RSH-CAM band edges of the host in our DFT code, 2 runs (40 atoms): 67 to 193 s each on 16 vCPUs (AMD EPYC, Intel Xeon).", "DD-RSH-CAM relaxation of the host's own cell in our DFT code (40 atoms): 847 s on 8 vCPUs (Intel Xeon).", "HSE06 single point of a reference in our DFT code (2 atoms): 24 s on 8 vCPUs (AMD EPYC).", "r²SCAN single point, with a search for lower states, in our DFT code, 7 runs (80 to 81 atoms): 65 to 845 s each on 8 vCPUs (AMD EPYC, Intel Xeon).", "r²SCAN single point of a reference in our DFT code (2 atoms): 4 s on 8 vCPUs (AMD EPYC).", "G₀W₀ of the host in our DFT code (40 atoms): 17 s on 16 vCPUs (AMD EPYC).", "G₀W₀ of a doped supercell in our DFT code (81 atoms): 158 s on 16 vCPUs (Intel Xeon)."]}